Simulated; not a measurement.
{"material": "amorphous Si₀.₆Sc₀.₄O₁.₈ on 4H-SiC", "family": "amorphous insulators on GaN and silicon carbide", "design": {"channel": "4H-SiC", "host": "Si", "guest": "Sc", "share": 0.4, "nitrogen": 0}, "what": "one cell of amorphous Si₀.₆Sc₀.₄O₁.₈", "formula": "Sc16O72Si24", "method": "Quenched from the melt with the learned potential PET-MAD, which also gave the vibrations, and relaxed with its cell in r²SCAN (our DFT code). The gap with vibrations is from one snapshot, so its difference from the gap at rest is noisy. A gap is at Γ. It passes over one filled level for every 20 anions, and up to as many empty ones that are spread over fewer than ten atoms. The optical permittivity is from r²SCAN in VASP.", "check_against_measurements": {"summary": "Barriers for holes were compared with 18 photoemission values from three groups, mostly of simple oxides on GaN. A change of insulator within one group's values was 0.63 eV off, against 1.03 eV for predicting no change, but among the metal oxides alone it was hardly better than predicting no change. Barriers for electrons failed the same check (1.6 eV off, no better than no change), and oxynitrides, the interface's own dipole and the other properties are unchecked.", "properties": {"barrier for holes": {"bar": "missed, with an error in a change of 0.63 eV, where 0.5 was allowed and predicting no change gives 1.03", "least_change_taken_as_resolved": "0.65 eV"}}, "failed": {"barrier for electrons": "an error in a change of 1.63 eV, against a bar of 0.50 and 1.60 for predicting no change"}}, "caveats": ["The hybrid's gaps of these glasses can miss those of real films by about 2 eV either way. Silica's is 9.9 eV against a measured 8.9 (Afanas'ev and Stesmans, 2000), and MgO's barriers on GaN are 2.3 eV for holes and 0.1 for electrons, against a measured 1.2 and 2.8 (Supardan and colleagues, 2019)."], "caution": "Some of these results are doubtful; see the notes after them.", "quench_ps": 14.4, "partly_crystallised": false, "density_g_cm3": 2.783, "optical_permittivity_zz": 2.813, "gap_ev": {"r2scan": 4.95, "hse06": 6.177, "dielectric_dependent_pbe0": 7.785, "dielectric_dependent_pbe0_with_vibrations": 7.606}, "cations": {"Sc": {"anions_around": 5.875, "median_bond_angstrom": 2.119}, "Si": {"anions_around": 4.042, "median_bond_angstrom": 1.625}}, "largest_force_left_ev_angstrom": 0.053, "structure_from_learned_potential": {"lattice_angstrom": [[11.539, 0.0, 0.0], [0.0, 11.539, 0.0], [0.0, 0.0, 11.539]], "sites_fractional": [["O", 0.8665, 0.8556, 0.8204], ["O", 0.6921, 0.5866, 0.1303], ["O", 0.0795, 0.0409, 0.8351], ["Si", 0.9309, 0.7066, 0.2309], ["Sc", 0.2499, 0.3771, 0.4219], ["O", 0.32, 0.1908, 0.4539], ["O", 0.2882, 0.3097, 0.2553], ["Si", 0.4482, 0.6586, 0.8836], ["Sc", 0.3827, 0.1524, 0.2958], ["O", 0.1265, 0.4083, 0.0909], ["Sc", 0.7728, 0.4242, 0.5761], ["O", 0.5454, 0.4446, 0.2461], ["O", 0.9685, 0.629, 0.7771], ["Sc", 0.7894, 0.9539, 0.4796], ["Sc", 0.7809, 0.8991, 0.1481], ["Sc", 0.7919, 0.0174, 0.8664], ["Si", 0.1121, 0.9147, 0.778], ["O", 0.9502, 0.4699, 0.5252], ["Si", 0.2991, 0.8657, 0.627], ["O", 0.4408, 0.132, 0.8897], ["O", 0.825, 0.1823, 0.8406], ["O", 0.1278, 0.3281, 0.5311], ["Si", 0.8654, 0.3076, 0.2209], ["Si", 0.1078, 0.1572, 0.9039], ["O", 0.3279, 0.7816, 0.3505], ["O", 0.6003, 0.8426, 0.1653], ["O", 0.3207, 0.2038, 0.6896], ["Sc", 0.529, 0.4929, 0.4433], ["O", 0.3372, 0.5248, 0.3565], ["O", 0.3936, 0.3763, 0.5339], ["O", 0.5093, 0.7587, 0.9596], ["O", 0.954, 0.9562, 0.4182], ["O", 0.7529, 0.2453, 0.2828], ["O", 0.459, 0.9598, 0.0308], ["O", 0.4387, 0.8504, 0.6088], ["Si", 0.6818, 0.1322, 0.3307], ["Si", 0.4308, 0.7073, 0.6329], ["O", 0.8757, 0.0356, 0.0258], ["O", 0.3751, 0.3853, 0.0418], ["O", 0.5172, 0.5397, 0.9193], ["O", 0.9893, 0.5855, 0.1714], ["Sc", 0.5246, 0.8241, 0.3273], ["O", 0.0801, 0.6016, 0.9674], ["O", 0.0274, 0.8917, 0.6678], ["O", 0.5986, 0.3659, 0.9956], ["O", 0.7928, 0.365, 0.1165], ["Si", 0.3588, 0.2222, 0.8218], ["Si", 0.288, 0.9136, 0.3785], ["O", 0.838, 0.7934, 0.5706], ["O", 0.1044, 0.8047, 0.8626], ["Si", 0.976, 0.4994, 0.3875], ["O", 0.5123, 0.178, 0.5898], ["O", 0.5865, 0.6563, 0.3262], ["O", 0.0271, 0.2647, 0.8766], ["O", 0.2817, 0.7222, 0.6485], ["Sc", 0.7323, 0.4873, 0.0025], ["Sc", 0.9492, 0.7344, 0.931], ["O", 0.216, 0.5996, 0.1629], ["Sc", 0.6198, 0.2944, 0.1561], ["O", 0.6846, 0.9176, 0.9798], ["O", 0.36, 0.1442, 0.1133], ["Si", 0.3868, 0.239, 0.5682], ["O", 0.4708, 0.6257, 0.5333], ["O", 0.9503, 0.2054, 0.1805], ["O", 0.2458, 0.9222, 0.5122], ["O", 0.4569, 0.6197, 0.1454], ["O", 0.5856, 0.1505, 0.0698], ["O", 0.0981, 0.1272, 0.044], ["O", 0.2379, 0.2144, 0.9009], ["O", 0.2455, 0.9336, 0.7355], ["Si", 0.4748, 0.4092, 0.9442], ["Si", 0.577, 0.5834, 0.2055], ["Si", 0.638, 0.2291, 0.5558], ["Si", 0.562, 0.8654, 0.0297], ["O", 0.9087, 0.7744, 0.098], ["O", 0.9045, 0.617, 0.3583], ["Sc", 0.7498, 0.6986, 0.4345], ["Si", 0.0503, 0.4038, 0.6164], ["O", 0.6263, 0.3426, 0.4748], ["Sc", 0.2161, 0.648, 0.3271], ["O", 0.65, 0.8512, 0.4362], ["Sc", 0.2357, 0.2774, 0.0918], ["O", 0.8034, 0.6213, 0.9166], ["O", 0.1259, 0.4857, 0.699], ["O", 0.7387, 0.0164, 0.2828], ["Sc", 0.1565, 0.6231, 0.8042], ["Si", 0.8859, 0.8717, 0.6787], ["O", 0.7234, 0.2718, 0.653], ["Si", 0.9035, 0.2925, 0.8134], ["O", 0.3122, 0.6345, 0.8831], ["O", 0.8169, 0.7828, 0.2813], ["O", 0.0495, 0.7778, 0.2887], ["O", 0.7654, 0.5351, 0.7009], ["O", 0.9276, 0.3889, 0.3139], ["O", 0.6971, 0.1229, 0.4721], ["O", 0.4225, 0.3474, 0.8293], ["Si", 0.4641, 0.0989, 0.0267], ["O", 0.8602, 0.4189, 0.8682], ["O", 0.5529, 0.1769, 0.2958], ["O", 0.9443, 0.3306, 0.6822], ["Si", 0.1017, 0.5463, 0.0936], ["Si", 0.8546, 0.5533, 0.8027], ["Sc", 0.3594, 0.4887, 0.1875], ["O", 0.9878, 0.9804, 0.1972], ["O", 0.1742, 0.963, 0.3122], ["O", 0.8114, 0.9911, 0.66], ["Si", 0.9748, 0.0876, 0.1091], ["O", 0.6979, 0.5445, 0.4782], ["O", 0.4043, 0.9814, 0.3385], ["O", 0.1145, 0.5139, 0.3802], ["O", 0.4933, 0.6819, 0.7529], ["Si", 0.0382, 0.9208, 0.3155]]}, "structure_after_r2scan": {"lattice_angstrom": [[11.287, -0.147, -0.074], [-0.147, 11.545, -0.176], [-0.074, -0.176, 11.658]], "sites_fractional": [["O", 0.8643, 0.8556, 0.8173], ["O", 0.7035, 0.5834, 0.1409], ["O", 0.0724, 0.0386, 0.8358], ["Si", 0.9307, 0.7082, 0.2308], ["Sc", 0.2446, 0.3761, 0.4165], ["O", 0.3098, 0.1897, 0.447], ["O", 0.2847, 0.3059, 0.2518], ["Si", 0.448, 0.6483, 0.8789], ["Sc", 0.3739, 0.1494, 0.2899], ["O", 0.1453, 0.4223, 0.0918], ["Sc", 0.7655, 0.4284, 0.5751], ["O", 0.5482, 0.4421, 0.2461], ["O", 0.9631, 0.6286, 0.7778], ["Sc", 0.7919, 0.9591, 0.4823], ["Sc", 0.7804, 0.897, 0.1487], ["Sc", 0.7915, 0.0155, 0.8694], ["Si", 0.1144, 0.9136, 0.7807], ["O", 0.9471, 0.477, 0.5309], ["Si", 0.3109, 0.8711, 0.6377], ["O", 0.425, 0.1134, 0.8833], ["O", 0.8128, 0.1804, 0.8364], ["O", 0.1199, 0.3294, 0.5246], ["Si", 0.8718, 0.3044, 0.2282], ["Si", 0.1013, 0.1597, 0.9004], ["O", 0.3352, 0.7871, 0.3621], ["O", 0.5995, 0.8377, 0.1594], ["O", 0.3129, 0.2026, 0.6852], ["Sc", 0.5238, 0.4937, 0.439], ["O", 0.3395, 0.522, 0.3499], ["O", 0.3859, 0.376, 0.5335], ["O", 0.5088, 0.7542, 0.9523], ["O", 0.9559, 0.9622, 0.4152], ["O", 0.7548, 0.2431, 0.2842], ["O", 0.4546, 0.9537, 0.0306], ["O", 0.4531, 0.8511, 0.6319], ["Si", 0.6771, 0.1313, 0.3274], ["Si", 0.4329, 0.7065, 0.6339], ["O", 0.8757, 0.0383, 0.0312], ["O", 0.3861, 0.3743, 0.0426], ["O", 0.5153, 0.5332, 0.9162], ["O", 0.9856, 0.5851, 0.1706], ["Sc", 0.528, 0.8264, 0.3218], ["O", 0.0763, 0.6066, 0.9706], ["O", 0.0313, 0.8856, 0.6683], ["O", 0.6129, 0.3714, 0.9996], ["O", 0.8052, 0.3573, 0.1206], ["Si", 0.3564, 0.2135, 0.8172], ["Si", 0.2999, 0.9203, 0.3908], ["O", 0.8367, 0.794, 0.5676], ["O", 0.1054, 0.8063, 0.8641], ["Si", 0.9748, 0.506, 0.3956], ["O", 0.5031, 0.1763, 0.5821], ["O", 0.585, 0.6577, 0.3244], ["O", 0.0184, 0.2638, 0.8736], ["O", 0.282, 0.7277, 0.6446], ["Sc", 0.7541, 0.4845, 0.0156], ["Sc", 0.9475, 0.7382, 0.932], ["O", 0.2169, 0.6165, 0.169], ["Sc", 0.6206, 0.2941, 0.1548], ["O", 0.6843, 0.9173, 0.9798], ["O", 0.3499, 0.1362, 0.1079], ["Si", 0.3765, 0.2384, 0.564], ["O", 0.4684, 0.6328, 0.5261], ["O", 0.9627, 0.205, 0.1932], ["O", 0.2678, 0.9347, 0.5248], ["O", 0.4614, 0.6109, 0.1392], ["O", 0.5769, 0.1551, 0.0591], ["O", 0.0973, 0.1351, 0.0401], ["O", 0.2339, 0.2193, 0.8952], ["O", 0.2517, 0.9372, 0.7448], ["Si", 0.4848, 0.4021, 0.9451], ["Si", 0.5807, 0.5786, 0.206], ["Si", 0.6314, 0.2297, 0.5515], ["Si", 0.5597, 0.862, 0.0264], ["O", 0.9109, 0.7753, 0.0994], ["O", 0.9054, 0.6208, 0.3601], ["Sc", 0.7477, 0.7004, 0.4314], ["Si", 0.0468, 0.4036, 0.615], ["O", 0.6195, 0.342, 0.4731], ["Sc", 0.2232, 0.6509, 0.3357], ["O", 0.6512, 0.8551, 0.4356], ["Sc", 0.2363, 0.275, 0.0878], ["O", 0.8018, 0.6203, 0.9204], ["O", 0.1268, 0.4844, 0.6997], ["O", 0.7331, 0.016, 0.2776], ["Sc", 0.1513, 0.6225, 0.8061], ["Si", 0.886, 0.8712, 0.6779], ["O", 0.7179, 0.2754, 0.6507], ["Si", 0.8937, 0.2906, 0.8062], ["O", 0.3083, 0.629, 0.8823], ["O", 0.8158, 0.7831, 0.2801], ["O", 0.0525, 0.7823, 0.2901], ["O", 0.7517, 0.5357, 0.7035], ["O", 0.9308, 0.3911, 0.322], ["O", 0.6922, 0.1241, 0.4677], ["O", 0.4371, 0.3308, 0.8314], ["Si", 0.4542, 0.0922, 0.0204], ["O", 0.8552, 0.4185, 0.8629], ["O", 0.5488, 0.1777, 0.2874], ["O", 0.9407, 0.3283, 0.6789], ["Si", 0.1038, 0.5564, 0.095], ["Si", 0.8454, 0.5529, 0.8035], ["Sc", 0.3492, 0.4893, 0.1787], ["O", 0.0025, 0.9835, 0.1966], ["O", 0.1838, 0.9681, 0.3259], ["O", 0.8168, 0.9922, 0.6599], ["Si", 0.9801, 0.0894, 0.1137], ["O", 0.6962, 0.5454, 0.475], ["O", 0.4165, 0.9856, 0.3423], ["O", 0.1163, 0.5217, 0.389], ["O", 0.4914, 0.6627, 0.7484], ["Si", 0.0441, 0.9251, 0.3167]]}, "notes_on_the_results": {"known_limit": "Against 12 measured cases on GaN and SiC, ten of this method's conduction edges were within about 0.8 eV, as often high as low. MgO's was about 3 eV too low, and that of an oxide of Al and Ti 1.5 eV too high. So a change in the barrier for electrons between insulators was no better than predicting none. "}, "run_times": ["r²SCAN and HSE06 on the channel's crystal in our DFT code (8 atoms): 8 s on 16 vCPUs (Intel Xeon).", "melt, quench and vibrations of the glass with PET-MAD, 6 runs (112 atoms): 978 to 3,005 s each on 4 vCPUs (AMD EPYC, Intel Xeon).", "r²SCAN relaxation of the glass in our DFT code, 6 runs (112 atoms): 117 to 459 s each on 16 vCPUs (AMD EPYC).", "levels of the glass in our DFT code, once with HSE06 and twice with dielectric-dependent PBE0, 6 runs (112 atoms): 226 to 379 s each on 16 vCPUs (AMD EPYC, Intel Xeon).", "melt and quench of the insulator on the channel with PET-MAD, 10 runs (278 atoms): 694 to 3,382 s each on 16 vCPUs (AMD EPYC, Intel Xeon).", "r²SCAN relaxation of the stack in our DFT code, 10 runs (374 atoms): 132 to 309 s each on 16 vCPUs (AMD EPYC, Intel Xeon)."]}